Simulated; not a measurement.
{"material": "P4₂/ncm AuBr(001) on Fd-3m Ge(100)", "family": "junctions of semiconductors and insulators", "design": {"substrate": "Ge", "film": "AuBr", "fit": 1}, "method": "One abrupt interface between two stoichiometric slabs in vacuum, at 0 K, with the film strained to the substrate. Indices are on the axes of each space group's standard setting. Each crystal was relaxed beforehand in r²SCAN+rVV10 in VASP. The learned potential PET-MAD ranked its faces and endings, and with D3 chose the arrangement, and but for magnetic metals and some other magnets set the film's thinning and inner displacements and each slab's far face, which DFT holds as they are. r²SCAN+rVV10 in our DFT code (PAW, 480 eV, dipole correction) relaxed up to 6 Å on each side of the interface, and the same atoms of each slab alone, for up to three pairs of endings. The values are those of the pair with the highest work of separation less the cost of its two cuts, which is the potential's less what the bare slabs gain in DFT. Band edges are those of the unstrained bulk crystals in HSE06, plus any spin–orbit shift from r²SCAN in VASP, lined up by the atoms' potentials in each slab's middle, and followed to the interface along any field there.", "check_against_measurements": {"summary": "The valence offsets were compared with published measurements on 103 pairs, whatever face was measured, and the conduction offsets on 40, many of them derived from measured gaps. They were 0.91 and 0.93 eV off (root mean square). Half of the valence offsets were within 0.38 eV, but 19 missed by over 1 eV, and the worst by 3.9 eV. Sorted afterwards, those with a face that is said to be made neutral by a partly filled plane, or with a warning of a field, did no better than predicting no change, and those with a gap of over 6 eV were about 1.2 eV off. The work and the dipole are unchecked. About a fifth of the library was added after this comparison: most of its magnets, ordered alloys and semimetals, every crystal of over 24 atoms, and those with Pr, Nd or a noble gas.", "properties": {"valence offset": {"bar": "missed, with a mean error in a change of 0.92 eV, against a bar of 0.35 and 1.76 for predicting no change", "least_change_taken_as_resolved": "0.95 eV"}, "conduction offset": {"bar": "missed, with a mean error in a change of 0.70 eV, against a bar of 0.35 and 1.42 for predicting no change", "least_change_taken_as_resolved": "0.95 eV"}}}, "known_limit": "Our DFT code often warns that a k-mesh, which is shifted off Γ, lacks the crystal's symmetry. For 107 bulk crystals with that warning, the HSE06 gaps were within 0.1 eV of VASP's. Its effect on the slabs is untested.", "warnings": ["Nothing tests how far the two crystals would react in time, or whether this interface could be grown. Other faces, endings or oxygen contents can give very different values."], "caution": "Some of these results are doubtful; see the notes after them.", "substrate": {"formula": "Ge", "space_group": "Fd-3m", "lattice_lengths_A": [5.658, 5.658, 5.658], "face": "(100)", "cells_in_the_ending": 1, "outer_planes_before_relaxing": "Ge, Ge at 1.4 Å, Ge at 2.8 Å", "hse06_gap_eV": 0.67, "r2scan_rvv10_gap_without_spin_orbit_coupling_eV": 0.44, "spin_orbit_coupling_included": true, "bare_ionisation_energy_eV": 4.67, "bare_electron_affinity_eV": 4.0}, "film": {"formula": "AuBr", "space_group": "P4_2/ncm", "lattice_lengths_A": [4.184, 4.184, 12.564], "face": "(001)", "cells_in_the_ending": 1, "outer_planes_before_relaxing": "Br, Au₂ at 2.0 Å", "on_the_relaxed_bare_face": "each element's outermost atom lies at a depth of 0.0 Å for Br and 2.1 Å for Au", "note": "The lattice lengths are the unstrained crystal's, and the bare levels the strained film's.", "hse06_gap_eV": 2.5, "r2scan_rvv10_gap_without_spin_orbit_coupling_eV": 1.82, "spin_orbit_coupling_included": true, "bare_ionisation_energy_eV": 5.89, "bare_electron_affinity_eV": 3.39}, "fit": "1 cell of AuBr(001) on 1 of Ge(100), with [010] along [011], in 16.0 Å² and 30 atoms; the film is strained by −4.4% and −4.4% in the plane and +4.7% along its normal", "values": {"valence_offset_eV": -1.67, "conduction_offset_eV": 0.16, "work_of_separation_J_per_m2": 0.31, "shortest_distance_across_A": 3.04, "interface_dipole_eV": -0.45, "alignment": "straddling (type I), with the lower conduction edge in Ge and the higher valence edge in Ge"}, "standard_errors": {}, "definitions": {"valence_offset_eV": "The film's valence edge less the substrate's.", "conduction_offset_eV": "The film's conduction edge less the substrate's.", "work_of_separation_J_per_m2": "The energy to part the interface into two relaxed slabs, with the film still strained.", "shortest_distance_across_A": "The shortest distance between an atom of the substrate and one of the film.", "interface_dipole_eV": "How far joining raises the film's levels against the substrate's, from where a common vacuum level puts them."}, "search": ["the learned potential PET-MAD, with D3's dispersion, relaxed 32 placings, and has a work of separation of 0.35 J/m² for this one", "Ge ends, before relaxing and in one cell of its face, in Ge, Ge at 1.4 Å, Ge at 2.8 Å", "AuBr ends, before relaxing and in one cell of its face, in Br, Au₂ at 2.0 Å", "the far face of Ge, away from the interface, is capped with hydrogen, which the count of atoms includes"], "other_endings": [], "bonding": "shortest distance across 3.04 Å (Br–Ge, the film's atom first); contacts within 1.17 times their covalent radii and 0.7 Å of both atoms' shortest: none", "structure": {"cell_A": [[4.001, 0.0, 0.0], [0.0, 4.001, 0.0], [0.0, 0.0, 56.0]], "symbols": "Ge Ge Ge Ge Ge Ge Ge Ge Ge Ge Ge Ge Ge Ge Ge Ge H H Br Au Au Br Br Au Au Br Br Au Au Br", "substrate_atoms": 18, "positions_from_the_learned_potential_A": [[0.01, 2.01, 8.12], [0.0, 0.01, 9.5], [2.0, 0.0, 10.91], [2.0, 2.0, 12.33], [-0.0, 2.0, 13.75], [-0.0, 4.0, 15.16], [2.0, 4.0, 16.58], [2.0, 2.0, 17.99], [0.0, 2.0, 19.4], [0.0, 0.0, 20.82], [2.0, -0.0, 22.23], [2.0, 2.0, 23.65], [4.0, 1.99, 25.07], [3.94, 3.99, 26.5], [1.93, 0.01, 27.97], [2.87, 2.0, 29.14], [1.19, 2.02, 7.18], [2.81, 2.01, 7.18], [3.33, 3.53, 48.82], [2.33, 2.53, 46.75], [0.33, 0.52, 46.75], [1.33, 1.53, 44.69], [3.33, 3.53, 42.27], [2.33, 0.53, 40.21], [0.33, 2.53, 40.2], [1.33, 1.52, 38.14], [3.34, 3.54, 35.73], [2.46, 2.7, 33.56], [0.47, 0.72, 33.76], [1.42, 1.83, 31.45]], "relaxed_positions_A": [[0.01, 2.01, 8.12], [0.0, 0.01, 9.5], [2.0, 0.0, 10.91], [2.0, 2.0, 12.33], [0.0, 2.0, 13.75], [0.0, 4.0, 15.16], [2.0, 4.0, 16.58], [2.0, 2.0, 17.99], [0.0, 2.0, 19.4], [0.0, 0.0, 20.82], [2.0, 0.0, 22.23], [2.0, 2.0, 23.65], [4.0, 2.0, 25.06], [4.0, 3.99, 26.49], [1.98, -0.01, 27.97], [2.9, 1.99, 29.12], [1.19, 2.02, 7.18], [2.81, 2.01, 7.18], [3.37, 3.59, 48.95], [2.38, 2.59, 46.88], [0.37, 0.59, 46.88], [1.37, 1.59, 44.82], [3.37, 3.59, 42.4], [2.37, 0.59, 40.34], [0.37, 2.59, 40.33], [1.37, 1.58, 38.27], [3.4, 3.62, 35.84], [2.38, 2.68, 33.75], [0.38, 0.7, 33.79], [1.25, 1.81, 31.67]], "largest_force_eV_per_A": 0.036}, "notes_on_the_results": {"warnings": ["Alone, the slab of Ge has states deep in its gap, as a face that isn't fully reconstructed does. Its bare levels, the dipole and the work may therefore be far from a real surface's, and so may the line-up where the crystals hardly bond.", "In the slab of AuBr, the elements' potentials have shifted from the bulk's by amounts that differ by 0.28 eV, and their mean places its edges.", "The joined cell has next to no gap in r²SCAN, so the offsets depend on how the states there are filled.", "The calculated cell of AuBr differs in shape from its measured one by over 5%, so the fit and the strains may not be the real crystal's."]}, "run_times": ["structure search with the learned potential PET-MAD and D3 (30 atoms): 68 s on 16 vCPUs (Intel Xeon).", "r²SCAN+rVV10 potentials and edges of a bulk crystal in our DFT code, 2 runs (2 to 8 atoms): 3 to 5 s each on 16 vCPUs (AMD EPYC).", "HSE06 band edges of a bulk crystal in our DFT code, 2 runs (2 to 8 atoms): 4 to 9 s each on 16 vCPUs (AMD EPYC).", "r²SCAN+rVV10 relaxation of a slab in our DFT code, 3 runs (12 to 30 atoms): 10 to 66 s each on 16 vCPUs (AMD EPYC, Intel Xeon).", "r²SCAN+rVV10 single point of a slab in our DFT code, 3 runs (12 to 30 atoms): 6 to 48 s each on 16 vCPUs (AMD EPYC)."]}